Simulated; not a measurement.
{"formula": "NiPd2Pt", "space_group": "P4/mmm", "property": "Bader charges", "method": {"name": "r²SCAN, with Bader's analysis of the density", "program": "our DFT code", "known_error": "In our tests on over 100 crystals, our DFT code's and VASP's mean charges of an element differed by 0.01 e in the median, and by about 0.3 e at most, in perchlorates, where our DFT code's match a calculation with all the electrons."}, "notes": ["A Bader charge is not an oxidation state: in a salt it's usually smaller, and in an alloy it also counts how the atoms share the space.", "Our own script averages the atoms' charges, and gives any maximum of the density on a bond between two like atoms of a non-metal or metalloid to those atoms.", "Electrons between the atoms, as in an electride, count as an atom's unless the density has a maximum there.", "The values leave out spin–orbit coupling.", "The remaining notes are on the crystal's structure and ground state.", "r²SCAN can give a metal moments that are too large, or that the real one lacks, and can choose the wrong order."], "caution": "The crystal's structure or ground state is in some doubt; see the notes after the results.", "values": {"mean_charges_e": {"Ni": 0.34, "Pd": -0.08, "Pt": -0.19}, "mean_basin_volumes_Å3": {"Ni": 10.5, "Pd": 14.5, "Pt": 16.5}}, "structure": {"cell": {"a": 2.744, "c": 7.448}, "sites": [["Ni", "1a", 0, 0, 0], ["Pd", "2h", 0.5, 0.5, 0.2271], ["Pt", "1b", 0, 0, 0.5]], "relaxed_in": "r²SCAN", "starting_structure": "a calculated one from the Alexandria database"}, "ground_state": {"method": "r²SCAN", "program": "our DFT code", "energy_above_hull_meV_per_atom": 42, "magnetic_order": "ferromagnetic"}, "notes_on_the_results": {"notes": ["The remaining notes are on the crystal's structure and ground state.", "The crystal lies 42 meV per atom above another structure of this formula, one built by analogy with a form of CoPd₂Pt, in space group P4mm."]}, "run_times": {"this_property": ["Our DFT code, r²SCAN single point with Bader charges (4 atoms, 3,888 k-points, spin-polarised): 97 s on 4 vCPUs (Intel Xeon)."]}}